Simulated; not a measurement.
{"formula": "Rh2VSn", "space_group": "I4/mmm", "property": "relaxed structure and ground state", "method": {"name": "PBEsol", "program": "dft", "in_general": "The crystal is relaxed with density functional theory in a plane-wave PAW code, using PBEsol, a GGA functional, with spin. DFT starts from a learned potential's guess (PET-MAD or PET-OMat) where that lies near the starting structure, and from the starting structure too where the guess goes far. A few collinear magnetic orders are tried wherever a moment survives, and the relaxation keeps the starting symmetry unless such an order lowers it. All this is at 0 K, for perfectly ordered crystals, without zero-point energy, spin–orbit coupling, a Hubbard U or long-range dispersion forces."}, "structure": {"cell": {"a": 4.018, "c": 7.333}, "sites": [["Rh", "4d", 0, 0.5, 0.25], ["V", "2a", 0, 0, 0], ["Sn", "2b", 0, 0, 0.5]], "relaxed_in": "PBEsol", "starting_structure": "a measured one from the Crystallography Open Database", "before_relaxation": {"space_group": "I4/mmm", "cell": {"a": 4.062, "c": 7.291}, "sites": [["Rh", "4d", 0, 0.5, 0.25], ["V", "2a", 0, 0, 0], ["Sn", "2b", 0, 0, 0.5]]}}, "values": {"volume_Å3_per_atom": 14.8, "density_g_per_cm3": 10.53, "formation_energy_eV_per_atom": -0.425, "band_gap_eV": 0.0, "magnetic_order": "ferromagnetic", "net_spin_moment_μB_per_formula_unit": 1.17, "largest_atomic_spin_moment_μB": 1.02}, "measured": ["Measured at an unlisted temperature: a = 4.062 Å and c = 7.291 Å (Suits, Solid State Communications 18, 423, 1976; COD 1522974). The relaxed volume is 1.6% smaller."], "notes_on_the_results": {"notes": ["Relaxed Rh₂VSn: space group I4/mmm, 4 atoms in the primitive cell, 14.80 Å³ per atom, 10.53 g/cm³", "Neighbours: Rh has 4 V at 2.72 Å, 4 Sn at 2.72 Å and 4 Rh at 2.84 Å [cuboctahedron]. V has 8 Rh at 2.72 Å and 4 Sn at 2.84 Å [cuboctahedron]. Sn has 8 Rh at 2.72 Å and 4 V at 2.84 Å [cuboctahedron].", "Formation energy: −0.425 eV per atom, from fcc Rh (space group Fm-3m), bcc V (space group Im-3m) and white Sn (space group I4_1/amd; PBEsol puts this form 26 meV per atom lower than grey Sn).", "Magnetism: ferromagnetic, with a net moment of 1.17 μB per formula unit (μ₀M = 0.230 T). The moments within atomic spheres, whose radii are about 0.4 of each atom's shortest bond and so grow with it, are V 1.02 μB.", "This is the lowest state found from seven collinear starts. On the structure relaxed from parallel spins, rougher runs with fewer k-points give the states these energies in meV per V, by the share of V–V pairs that are opposed: parallel, 0; half at 4.02 Å, half at 4.64 Å and 4/9 at 7.33 Å, +6.5; half at 4.02 Å, half at 4.64 Å and 5/9 at 7.33 Å, +7.7; none at 4.02 Å, all at 4.64 Å and 8/9 at 7.33 Å, +10.0; all at 4.02 Å, half at 4.64 Å and 5/9 at 7.33 Å, +29. With each relaxed and with the full k-points, the best other state of short period lies 7.5 meV per V higher. An order that turns over less often, as with two layers up and two down, or unevenly, as with one spin in four, lies closer to parallel spins, at +5.6 meV per V with the full k-points, but isn't counted as the best other state. The list leaves out further states, from +33 up.", "Band gap (PBEsol): none, so it is a metal. The density of states at the Fermi level, averaged over about 0.1 eV, is 0.92 per eV per atom. Its spin polarisation is 76%, in favour of the majority spin."]}, "run_times": {"this_calculation": ["PBEsol single point, 8 runs: from 6 s (4 atoms, 147 k-points, spin-polarised) to 32 s (16 atoms, 144 k-points, spin-polarised, light settings) on 4 vCPUs, summing to 1.9 min.", "PBEsol single point, 2 runs (spin-polarised): 26 s (8 atoms, 1,728 k-points) and 54 s (16 atoms, 864 k-points) on 16 vCPUs.", "PBEsol relaxation (4 atoms, 600 k-points, spin-polarised, 5 steps): 10 s on 4 vCPUs (Intel Xeon).", "PBEsol relaxation, 3 runs (spin-polarised): from 8 s (4 atoms, 3,456 k-points, 4 steps) to 2.0 min (16 atoms, 864 k-points, 5 steps) on 16 vCPUs, summing to 3.1 min.", "PBEsol single point with band energies (4 atoms, 3,456 k-points, bands at 301 k-points, spin-polarised): 15 s on 4 vCPUs (AMD EPYC).", "Together these used 81 vCPU-minutes."]}}